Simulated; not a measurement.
{"formula": "NaAuO2", "space_group": "Cmcm", "property": "infrared spectrum", "method": {"name": "r²SCAN, from the harmonic vibrations at Γ and the Born charges", "program": "dft", "known_error": "In our tests of r²SCAN on 200 measured infrared and Raman lines of 41 crystals, half of the frequencies were within 1.6% and nine in ten within 7%, soft ones worst, but no intensity was compared with a measurement."}, "notes": ["By symmetry, the optical modes are 4Ag + 3B1g + B2g + 4B3g, seen in Raman spectra alone; 3B1u + 3B2u + 2B3u, seen in infrared spectra alone; and Au, seen in neither.", "Only a few kinds of bond are examined in naming a mode's motion, so it may also stretch others.", "The lines are at their harmonic, transverse frequencies. Stability away from Γ wasn't calculated. Intensities are areas, averaged over directions and for a mole of the formula as it's written. A relative one has the largest as 100, and is null where symmetry forbids the line. Brackets give the direction of the field that is absorbed. Only the main shares of the kinetic energy are given.", "The values leave out spin–orbit coupling.", "The remaining notes are on the crystal's structure and ground state.", "A real form can lie above another if it is made at high pressure or temperature. DFT can also misrank two forms, as r²SCAN puts rutile above anatase, and hcp Co above bcc.", "In our tests on compounds of Rh, Ir, Pd, Pt or Au with oxygen or a halogen, the gap in r²SCAN was typically 30 to 50% narrower than HSE06's, which may itself be too wide."], "values": {"infrared_active_lines": 8, "strongest_line_cm-1": 557, "its_intensity_km_per_mol": 1078, "total_intensity_km_per_mol": 1616, "highest_polar_longitudinal_frequency_cm-1": 690, "lines": [{"frequency_cm-1": 77, "symmetry": "Au", "relative_intensity": null, "raman_active": false, "kinetic_energy": "O 100%"}, {"frequency_cm-1": 93, "symmetry": "B1g", "relative_intensity": null, "raman_active": true, "kinetic_energy": "O 68%, Na 25%"}, {"frequency_cm-1": 96, "symmetry": "B1g", "relative_intensity": null, "raman_active": true, "kinetic_energy": "Au 92%"}, {"frequency_cm-1": 120, "symmetry": "B1u (∥ c)", "relative_intensity": 3, "raman_active": false, "kinetic_energy": "Na 91%"}, {"frequency_cm-1": 130, "symmetry": "B3u (∥ a)", "relative_intensity": 4, "raman_active": false, "kinetic_energy": "Na 89%"}, {"frequency_cm-1": 154, "symmetry": "Ag", "relative_intensity": null, "raman_active": true, "kinetic_energy": "Au 87%"}, {"frequency_cm-1": 161, "symmetry": "B1g", "relative_intensity": null, "raman_active": true, "kinetic_energy": "Na 69%, O 29%"}, {"frequency_cm-1": 181, "symmetry": "B3g", "relative_intensity": null, "raman_active": true, "kinetic_energy": "Na 96%"}, {"frequency_cm-1": 205, "symmetry": "Ag", "relative_intensity": null, "raman_active": true, "kinetic_energy": "Na 94%"}, {"frequency_cm-1": 221, "symmetry": "B2u (∥ b)", "relative_intensity": 11, "raman_active": false, "kinetic_energy": "Na 91%"}, {"frequency_cm-1": 258, "symmetry": "B3g", "relative_intensity": null, "raman_active": true, "kinetic_energy": "Au 88%"}, {"frequency_cm-1": 281, "symmetry": "B2g", "relative_intensity": null, "raman_active": true, "kinetic_energy": "O 100%"}, {"frequency_cm-1": 283, "symmetry": "B3u (∥ a)", "relative_intensity": 5, "raman_active": false, "kinetic_energy": "O 87%"}, {"frequency_cm-1": 498, "symmetry": "B1u (∥ c)", "relative_intensity": 6, "raman_active": false, "kinetic_energy": "O 99%", "motion": "stretches Au–O"}, {"frequency_cm-1": 531, "symmetry": "Ag", "relative_intensity": null, "raman_active": true, "kinetic_energy": "O 92%", "motion": "stretches Au–O"}, {"frequency_cm-1": 543, "symmetry": "B3g", "relative_intensity": null, "raman_active": true, "kinetic_energy": "O 100%", "motion": "stretches Au–O"}, {"frequency_cm-1": 557, "symmetry": "B1u (∥ c)", "relative_intensity": 100, "raman_active": false, "kinetic_energy": "O 88%", "motion": "stretches Au–O"}, {"frequency_cm-1": 582, "symmetry": "Ag", "relative_intensity": null, "raman_active": true, "kinetic_energy": "O 100%", "motion": "stretches Au–O"}, {"frequency_cm-1": 584, "symmetry": "B2u (∥ b)", "relative_intensity": 20, "raman_active": false, "kinetic_energy": "O 87%", "motion": "stretches Au–O"}, {"frequency_cm-1": 598, "symmetry": "B3g", "relative_intensity": null, "raman_active": true, "kinetic_energy": "O 93%", "motion": "stretches Au–O"}, {"frequency_cm-1": 613, "symmetry": "B2u (∥ b)", "relative_intensity": 2, "raman_active": false, "kinetic_energy": "O 99%", "motion": "stretches Au–O"}]}, "structure": {"cell": {"a": 3.549, "b": 11.238, "c": 5.885}, "sites": [["Na", "4c", 0, 0.2163, 0.25], ["Au", "4c", 0, 0.4967, 0.25], ["O", "8f", 0, 0.3786, 0.5069]], "relaxed_in": "r²SCAN", "starting_structure": "a calculated one from the Materials Project"}, "ground_state": {"method": "r²SCAN", "program": "dft", "energy_above_hull_meV_per_atom": 51, "magnetic_order": "none"}, "notes_on_the_results": {"notes": ["The Born charges, as means over directions and each element's atoms, are 1.21 for Na, 2.06 for Au and −1.64 for O. A line's dipole needn't follow from the mean Born charges, since their principal values run from 1.04 to 1.54 for Na, from 0.22 to 4.72 for Au and from −2.89 to −0.63 for O.", "The remaining notes are on the crystal's structure and ground state.", "The crystal lies 51 meV per atom above another structure of this formula, one built by analogy with a form of NaAuSe₂, in space group P2_1/c."]}, "run_times": {"this_property": ["r²SCAN DFPT Γ-point phonons, permittivity and Born charges with their ground state (8 atoms, 144 k-points, further k-points of its own for the field's response): 19 s on 16 vCPUs (AMD EPYC)."]}}